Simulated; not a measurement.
{"formula": "Sr2GaGe6", "space_group": "C2/m", "property": "relaxed structure and formation energy", "method": {"name": "r²SCAN", "program": "dft", "known_error": "On alloys and other crystals with few anions or none in our tests, it missed measured formation enthalpies by 0.05 eV per atom and volumes by 1.5% on average. Its competing phases and elements may have used any of our builds. Put on one zero, their energies agreed within 0.13 meV per atom in nine of ten, but about one magnetic run in fifty ended in another state."}, "notes": ["A learned potential took the relaxation's first steps, and DFT finished it. No distortion of lower symmetry was looked for, except any that an order of spins or orbitals brings, so the crystal may be unstable against one.", "The hull is built from a list of measured and predicted phases of these elements, in the same method. Most of those were relaxed by a learned potential and then loosely by DFT, which in a few left the potential's cell as it was.", "The states at the Fermi level are averaged over about 0.1 eV.", "A label such as Ge1 counts that element's sites, in the structure's order.", "The formation energy is relative to fcc Sr (ferromagnetic in r²SCAN, unlike the real metal; the moments lower that metal by about 8 meV per Sr atom), α-Ga and diamond Ge.", "Our list of phases has no other structure of this formula, so none was compared."], "values": {"formation_energy_eV_per_atom": -0.346, "energy_above_hull_meV_per_atom": 62, "cohesive_energy_eV_per_atom": 3.65, "band_gap_eV": 0.0, "states_at_fermi_level_per_eV_per_atom": 0.19, "unenhanced_sommerfeld_coefficient_mJ_per_K2_per_mol_of_atoms": 0.45, "density_g_per_cm3": 5.47, "volume_Å3_per_atom": 22.98, "magnetic_order": "none", "dimensions_of_bonding": 3, "is_polar": false, "nearest_neighbours_Å": {"Ge–Ge": 2.46, "Ga–Ge": 2.6, "Sr–Ge": 3.25}, "neighbours": {"Sr": "10 Ge at 3.25 to 3.47 Å and 2 Ga at 3.38 and 3.42 Å", "Ga": "5 Ge at 2.60 to 2.85 Å and 4 Sr (2 at 3.38 and 2 at 3.42 Å)", "Ge1, Ge4 and Ge5": "3 Ge at 2.46 to 2.56 Å, 1 Ga at 2.60 to 2.85 Å and 2 Sr at 3.25 to 3.42 Å [more Ge from 3.40 Å]", "Ge2": "2 Ge at 2.51 and 2.53 Å, 1 Ga at 2.61 Å and 6 Sr (2 at 3.25, 2 at 3.29 and 2 at 3.40 Å)", "Ge3": "2 Ge at 2.50 and 2.51 Å (107° apart) and 6 Sr (4 at 3.25 and 2 at 3.47 Å)"}, "lowest_mixture_of_other_formulas": [{"formula": "SrGe2", "space_group": "P-3m1", "share_of_atoms": 0.417, "formation_energy_eV_per_atom": -0.572, "structure_is_from": "the Materials Project"}, {"formula": "Sr3Ga4Ge6", "space_group": "C2/m", "share_of_atoms": 0.361, "formation_energy_eV_per_atom": -0.468, "structure_is_by_analogy": true}, {"formula": "Ge", "share_of_atoms": 0.222}], "energy_above_that_mixture_meV_per_atom": 62}, "structure": {"cell": {"a": 8.189, "b": 9.138, "c": 11.256, "beta": 100.81}, "sites": [["Sr", "8j", 0.0843, 0.2484, 0.3341], ["Ga", "4i", 0.1973, 0, 0.7988], ["Ge", "4i", 0.0696, 0, 0.1067], ["Ge", "4i", 0.1451, 0, 0.563], ["Ge", "4i", 0.3607, 0, 0.4313], ["Ge", "4i", 0.4852, 0, 0.1071], ["Ge", "8j", 0.2227, 0.2911, 0.8916]], "relaxed_in": "r²SCAN", "before_relaxation": {"source": "a calculated one from the Alexandria database", "space_group": "C2/m", "cell": {"a": 8.288, "b": 9.173, "c": 11.332, "beta": 100.82}, "sites": [["Sr", "8j", 0.0844, 0.2485, 0.3357], ["Ga", "4i", 0.1977, 0, 0.7976], ["Ge", "4i", 0.0698, 0, 0.1078], ["Ge", "4i", 0.1456, 0, 0.5617], ["Ge", "4i", 0.3611, 0, 0.4284], ["Ge", "4i", 0.4848, 0, 0.1082], ["Ge", "8j", 0.2228, 0.2884, 0.8904]]}}, "notes_on_the_results": {"notes": ["The relaxed crystal is itself among the listed phases, one from Alexandria.", "No moments survive from a start with parallel spins.", "Its electrons could fill whole bands, but these overlap the next by at least 0.71 eV."]}, "run_times": {"relaxation_and_ground_state": ["The learned potential PET-MAD, first guess at the structure, which DFT may not use (18 atoms): 18 s on 4 vCPUs (AMD EPYC).", "r²SCAN single point (18 atoms, 24 k-points, spin-polarised): 90 s on 4 vCPUs (Intel Xeon).", "r²SCAN single point, 3 runs (18 atoms): from 10 s (96 k-points, light settings) to 19 s (240 k-points) on 16 vCPUs (AMD EPYC), summing to 45 s.", "r²SCAN relaxation (18 atoms, 96 k-points, 7 steps): 26 s on 16 vCPUs (AMD EPYC).", "r²SCAN single point with band energies, 3 runs (18 atoms, 120 k-points): from 18 s (bands at 30 k-points) to 38 s (bands at 182 k-points) on 16 vCPUs (AMD EPYC), summing to 78 s.", "Together these used 47 vCPU-minutes."]}}